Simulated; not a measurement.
{"formula": "Cu3ScSe3", "space_group": "R-3", "property": "orbital make-up of the electronic states", "method": {"name": "r²SCAN, with Löwdin's projections of the states", "program": "our DFT code", "known_error": "In our tests on 61 crystals, our DFT code and VASP agreed within 0.05 eV on a centre and 1 point on a share nine times in ten, but another choice of orbitals often changes a share by 10 to 60% of itself, and typically moves a centre by 0.1 eV, or by 0.3 for an early metal's d and 0.7 for a metal's p."}, "notes": ["Our DFT code projects the states on free atoms' orbitals, made orthogonal by Löwdin's method, and our own script averages over energy, so counts and shares are approximate.", "A shell's centre is the mean energy of the middle 80% of its filled states, over all its element's atoms, and its marks are the means around their 10% and 90% points. Its count includes its share of the bonds, so a formally empty shell has one too.", "Energies are from the valence-band top, and states are counted down to −12 eV, or −17 for Sc 3d and Se 4p. A shell may have gaps between its marks, so its centre is a mean and needn't be a level. Weight in a distant band can pull a mark far out, and the centre too.", "The shares of the highest filled and the lowest empty state are means over any states that are degenerate with them. Those within 0.3 eV can differ, since a flatter band nearby can outweigh that state.", "The rest of the states lies in shells that aren't named, such as most elements' outer s, or in no orbital, as between the atoms. Most metals' empty p shells aren't projected on, so their neighbours' counts and shares take in part of that weight.", "The d shell of Sc is wide enough to take in part of the neighbours' states, so its weight in the filled states can be too high.", "These states are calculated without spin–orbit coupling, which would split Se 4p.", "The remaining notes are on the crystal's structure and ground state.", "r²SCAN puts Cu's and Ag's filled d levels too high, so such a compound's gap is typically 0.6 to 1.1 eV too narrow, and can close."], "values": {"filled_shells": {"Cu 3d": {"electrons_per_atom": 9.8, "centre_eV": -2.45, "lower_mark_eV": -4.1, "upper_mark_eV": -1.2}, "Sc 3d": {"electrons_per_atom": 1.8, "centre_eV": -3.24, "lower_mark_eV": null, "upper_mark_eV": -0.9}, "Se 4p": {"electrons_per_atom": 4.9, "centre_eV": -4.11, "lower_mark_eV": -6.1, "upper_mark_eV": -1.0}}, "shares_within_0.3_eV_of_the_valence_band_top_percent": {"Se 4p": 56, "Cu 3d": 37, "Sc 3d": 4, "the rest": 3}, "shares_within_0.3_eV_of_the_conduction_band_bottom_percent": {"Sc 3d": 78, "Se 4p": 6, "Cu 3d": 6, "the rest": 10}, "shares_of_the_highest_filled_state_percent": {"Se 4p": 64, "Cu 3d": 35, "the rest": 1}, "shares_of_the_lowest_empty_state_percent": {"Sc 3d": 79, "Cu 3d": 6, "Se 4p": 5, "the rest": 9}}, "structure": {"cell": {"a": 6.813, "c": 19.297}, "sites": [["Cu", "18f", -0.0006, 0.3474, 0.1278], ["Sc", "6c", 0, 0, 0.3333], ["Se", "18f", 0.0011, 0.3297, 0.9221]], "relaxed_in": "r²SCAN", "starting_structure": "a calculated one from the Materials Project"}, "ground_state": {"method": "r²SCAN", "program": "our DFT code", "energy_above_hull_meV_per_atom": 24, "magnetic_order": "none"}, "notes_on_the_results": {"notes": ["Part of Sc 3d lies far down, among the s bands, which pull its lower mark down to −9.0 eV, so that isn't given as a value."]}, "run_times": {"this_property": ["Our DFT code, r²SCAN single point with density of states (14 atoms, 5×5×5 k-mesh, 10×10×10 k-mesh for the density of states): 30 s on 16 vCPUs (AMD EPYC)."]}}